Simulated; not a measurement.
{"formula": "MnTaTe4", "space_group": "C2/m", "property": "orbital make-up of the electronic states", "method": {"name": "r²SCAN+rVV10, with Löwdin's projections of the states", "program": "our DFT code", "known_error": "In our tests on 61 crystals, our DFT code and VASP agreed within 0.05 eV on a centre and 1 point on a share nine times in ten, but another choice of orbitals often changes a share by 10 to 60% of itself, and typically moves a centre by 0.1 eV, or by 0.3 for an early metal's d and 0.7 for a metal's p."}, "notes": ["Our DFT code projects the states on free atoms' orbitals, made orthogonal by Löwdin's method, and our own script averages over energy, so counts and shares are approximate.", "A shell's centre is the mean energy of the middle 80% of its filled states, over all its element's atoms, and its marks are the means around their 10% and 90% points. Its count includes its share of the bonds, so a formally empty shell has one too.", "Energies are from the Fermi level, and states are counted down to −12 eV, or −17 for Ta 5d, Te 5s and Te 5p. A shell may have gaps between its marks, so its centre is a mean and needn't be a level. Weight in a distant band can pull a mark far out, and the centre too.", "Densities of states are of both spins, and are converged to about 5%, except beside narrow peaks and in dips. Those at the Fermi level are averaged over about 0.1 eV, so beside a steep edge they take in its tail.", "The rest of the states lies in shells that aren't named, such as most elements' outer s, or in no orbital, as between the atoms. Most metals' empty p shells aren't projected on, so their neighbours' counts and shares take in part of that weight.", "These states are calculated without spin–orbit coupling, which would split Ta 5d and Te 5p.", "The remaining notes are on the crystal's structure and ground state.", "r²SCAN+rVV10 can give a metal moments that are too large, or that the real one lacks, and can choose the wrong order."], "structure": {"cell": {"a": 14.588, "b": 3.801, "c": 6.765, "beta": 117.16}, "sites": [["Mn", "2a", 0, 0, 0], ["Ta", "2d", 0, 0.5, 0.5], ["Te", "4i", 0.1292, 0, 0.7969], ["Te", "4i", 0.3735, 0, 0.7071]], "relaxed_in": "r²SCAN+rVV10", "starting_structure": "a calculated one from the Alexandria database"}, "values": {"filled_shells": {"Mn 3d": {"electrons_per_atom": 5.5, "centre_eV": -3.44, "lower_mark_eV": -4.5, "upper_mark_eV": -1.7}, "Ta 5d": {"electrons_per_atom": 3.9, "centre_eV": -2.92, "lower_mark_eV": null, "upper_mark_eV": -0.6}, "Te 5s": {"electrons_per_atom": 1.9, "centre_eV": -11.36, "lower_mark_eV": -12.2, "upper_mark_eV": -7.9}, "Te 5p": {"electrons_per_atom": 4.4, "centre_eV": -2.97, "lower_mark_eV": -5.0, "upper_mark_eV": -1.0}}, "states_at_the_fermi_level_per_eV_per_atom": 0.37, "mean_states_per_eV_per_atom_in_ranges_from_the_fermi_level": {"−1.5 to 0 eV": 0.51, "−0.3 to 0 eV": 0.42, "0 to 0.3 eV": 0.32, "0 to 1.5 eV": 0.6}, "shares_at_the_fermi_level_percent": {"Te 5p": 56, "Ta 5d": 28, "Mn 3d": 10, "Te 5s": 2, "the rest": 4}, "states_at_the_fermi_level_per_eV_per_atom_of_its_element": {"Mn 3d": 0.23, "Ta 5d": 0.63, "Te 5s": 0.009, "Te 5p": 0.31}}, "ground_state": {"method": "r²SCAN+rVV10", "program": "our DFT code", "energy_above_hull_meV_per_atom": 40, "magnetic_order": "ferromagnetic"}, "notes_on_the_results": {"notes": ["Part of Ta 5d lies far down, among the s bands, which pull its lower mark down to −7.6 eV, so that isn't given as a value.", "Within 1.5 eV of the Fermi level the density of states, per eV and atom and averaged over about 0.1 eV, is highest (0.86) at the lower end of that range. Within 1.5 eV of the Fermi level it is lowest (0.30) at +0.15 eV."]}, "run_times": {"this_property": ["Our DFT code, r²SCAN+rVV10 single point with density of states (6 atoms, 600 k-points, 3,564-point k-mesh for the density of states, spin-polarised): 2.0 min on 16 vCPUs (Intel Xeon)."]}}